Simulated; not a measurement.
{"formula": "V12Al3Ge", "space_group": "Pmmm", "property": "altermagnetism and spin splitting", "method": {"name": "r²SCAN", "program": "dft", "known_error": "Its classing of a given order agreed with a second analysis for all 137 antiferromagnets in our tests, so it is as sure as the calculated order and structure."}, "notes": ["In the calculated order, spins are opposed in all of the V3–V4 pairs at 2.38 Å and in all of the V2–V2 pairs at 2.39 Å. An element's sites are numbered as they come in the structure. The real crystal's pattern can be another.", "The remaining notes are on the crystal's structure and ground state.", "r²SCAN can give a metal moments that are too large, or that the real one lacks, and can choose the wrong order."], "caution": "The crystal's structure or ground state is in some doubt; see the notes after the results.", "values": {"is_altermagnet": false, "largest_spin_moment_within_a_sphere_μB": 1.14}, "structure": {"cell": {"a": 4.787, "b": 4.79, "c": 9.639}, "sites": [["V", "2m", 0, 0.2495, 0], ["V", "2n", 0, 0.251, 0.5], ["V", "2s", 0.5, 0, 0.1272], ["V", "2s", 0.5, 0, 0.3745], ["V", "4x", 0.2521, 0.5, 0.2538], ["Al", "1f", 0.5, 0.5, 0], ["Al", "2q", 0, 0, 0.2523], ["Ge", "1h", 0.5, 0.5, 0.5]], "relaxed_in": "r²SCAN", "starting_structure": "a calculated one from the Alexandria database"}, "ground_state": {"method": "r²SCAN", "program": "dft", "energy_above_hull_meV_per_atom": 78, "magnetic_order": "antiferromagnetic"}, "notes_on_the_results": {"notes": ["It isn't an altermagnet, since an inversion takes one spin's atoms to the other's, which makes the two spins' bands the same at every k-point. None of the orders that were searched is one.", "The remaining notes are on the crystal's structure and ground state.", "In its magnetic order, a distortion strains the crystal by up to 0.5% and shifts atoms by up to 0.08 Å, which is averaged out in the structure that is given."]}}